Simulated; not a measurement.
{"formula": "ScTi2Pd9", "space_group": "P4/mmm", "property": "plasma frequency and Fermi velocity", "method": {"name": "r²SCAN", "program": "The DFT code and BoltzTraP2 26.3.1", "known_error": "In our tests on 28 metals, its plasma frequencies missed the measured ones by 13% in the median and were mostly too high, most of all in the magnets Fe and FeSn, at 1.7 and 2.6 times the measured."}, "notes": ["BoltzTraP2 interpolated the bands from 300 irreducible k-points. The sums over the Fermi surface are at 300 K, without spin–orbit coupling. The plasma frequency is Drude's, unscreened. All electrons are taken to have one mean free path λ, which isn't calculated. Correlations that make electrons heavier are left out."], "structure": {"cell": {"a": 3.918, "c": 11.765}, "sites": [["Sc", "1a", 0, 0, 0], ["Ti", "2g", 0, 0, 0.3327], ["Pd", "1c", 0.5, 0.5, 0], ["Pd", "2e", 0, 0.5, 0.5], ["Pd", "2h", 0.5, 0.5, 0.3367], ["Pd", "4i", 0, 0.5, 0.1738]], "relaxed_in": "r²SCAN", "starting_structure": "a calculated one from the Alexandria database"}, "values": {"plasma_frequency_eV": 3.26, "rms_fermi_velocity_1e5_m_per_s": 6.39, "resistivity_times_mean_free_path_1e-16_ohm_m2": 31.2, "lowest_plasma_frequency_eV": 3.13, "highest_plasma_frequency_eV": 3.32, "resistivity_times_mean_free_path_along_best_axis_1e-16_ohm_m2": 30.5, "resistivity_times_mean_free_path_along_worst_axis_1e-16_ohm_m2": 32.8}, "ground_state": {"method": "r²SCAN", "program": "dft", "energy_above_hull_meV_per_atom": 0, "magnetic_order": "none"}, "notes_on_the_results": {"notes": ["The plasma frequency is 3.32 eV in the ab plane and 3.13 along c, with a root mean square of 3.26. On their own k-mesh, these sums have 0.15 states per eV and atom at the Fermi level.", "The resistivity times λ is 30.5 × 10⁻¹⁶ Ω m² in the ab plane and 32.8 along c, with a harmonic mean of 31.2."]}, "run_times": {"this_property": ["r²SCAN single point with band energies (12 atoms, 256 k-points, bands at 56 k-points): 22 s on 4 vCPUs (AMD EPYC).", "r²SCAN single point with band energies, 4 runs (12 atoms, 256 k-points): from 12 s (bands at 126 k-points) to 25 s (bands at 320 k-points) on 16 vCPUs (AMD EPYC), summing to 76 s.", "BoltzTraP2, band interpolation and Boltzmann transport, 3 runs (12 atoms, 7 bands): from 4 s (56 irreducible k-points) to 7 s (300 irreducible k-points) on 4 vCPUs (AMD EPYC), summing to 16 s.", "Together these used 23 vCPU-minutes."]}}